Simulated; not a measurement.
{"formula": "NiPtPoO6", "space_group": "P4_2nm", "property": "orbital make-up of the electronic states", "method": {"name": "r²SCAN+U (U = 2.4 eV on Ni), with Löwdin's projections of the states", "program": "our DFT code", "known_error": "In our tests on eleven compounds of Cr to Ni, VASP's U, which acts on other orbitals than our DFT code's, gave the d states 1 to 9 points more of the valence edge, in one made the lowest empty state another band's, and moved the d states' centre up by up to 0.4 eV and the anion's p down by up to 0.6 in the five where those were compared, while another choice of orbitals often changes a share by 10 to 60% of itself."}, "notes": ["Our DFT code projects the states on free atoms' orbitals, made orthogonal by Löwdin's method, and our own script averages over energy, so counts and shares are approximate.", "A shell's centre is the mean energy of the middle 80% of its filled states, over all its element's atoms, and its marks are the means around their 10% and 90% points. Its count includes its share of the bonds, so a formally empty shell has one too.", "What a shell has below the lowest energy that is counted, as in the 2s bands of N, O and F, is left out, so its count can be short.", "Energies are from the Fermi level, and states are counted down to −12 eV. A shell may have gaps between its marks, so its centre is a mean and needn't be a level. Weight in a distant band can pull a mark far out, and the centre too.", "The U lowers the filled states of the shell that it acts on and raises the empty ones, so these figures depend on its size.", "Densities of states are of both spins, and are converged to about 5%, except beside narrow peaks and in dips. Those at the Fermi level are averaged over about 0.1 eV, so beside a steep edge they take in its tail.", "The rest of the states lies in shells that aren't named, such as most elements' outer s, or in no orbital, as between the atoms. Most metals' empty p shells aren't projected on, so their neighbours' counts and shares take in part of that weight.", "These states are calculated without spin–orbit coupling, which would split Po 6p and Pt 5d.", "The remaining notes are on the crystal's structure and ground state.", "Nearly all the compounds of Po from which the hull is built are copies of like elements' compounds, so a missing competing phase is likelier than usual.", "r²SCAN+U can choose the wrong magnetic order, or give one to a crystal that really has none."], "caution": "The crystal's structure or ground state is in some doubt; see the notes after the results.", "structure": {"cell": {"a": 4.676, "c": 9.525}, "sites": [["Ni", "2a", 0, 0, 0], ["Pt", "2a", 0, 0, 0.335], ["Po", "2a", 0, 0, 0.6695], ["O", "4c", 0.1988, 0.1988, 0.8393], ["O", "4c", 0.1942, 0.1942, 0.4946], ["O", "4c", 0.1843, 0.1843, 0.1688]], "relaxed_in": "r²SCAN+U (U = 2.4 eV on Ni)", "starting_structure": "a guess, made by putting other elements into another crystal's structure, with its cell estimated from like compounds, by learned potentials and a fit to DFT's volumes"}, "values": {"filled_shells": {"Ni 3d": {"electrons_per_atom": 8.1, "centre_eV": -3.03, "lower_mark_eV": -5.7, "upper_mark_eV": -1.2}, "Pt 5d": {"electrons_per_atom": 7.4, "centre_eV": -4.04, "lower_mark_eV": -7.1, "upper_mark_eV": -0.5}, "Po 6p": {"electrons_per_atom": 1.4, "centre_eV": -5.73, "lower_mark_eV": -7.6, "upper_mark_eV": -2.2}, "O 2p": {"electrons_per_atom": 4.9, "centre_eV": -3.52, "lower_mark_eV": -6.7, "upper_mark_eV": -0.9}}, "states_at_the_fermi_level_per_eV_per_atom": null, "mean_states_per_eV_per_atom_in_ranges_from_the_fermi_level": {"−1.5 to 0 eV": 0.61, "−0.3 to 0 eV": 0.61, "0 to 0.3 eV": 0.05, "0 to 1.5 eV": 0.15}, "shares_at_the_fermi_level_percent": {"O 2p": 63, "Pt 5d": 30, "Ni 3d": 4, "the rest": 3}, "states_at_the_fermi_level_per_eV_per_atom_of_its_element": null}, "ground_state": {"method": "r²SCAN+U", "program": "our DFT code", "energy_above_hull_meV_per_atom": 20, "magnetic_order": "antiferromagnetic"}, "notes_on_the_results": {"notes": ["No value is given for the states at the Fermi level, since the states vary too steeply with energy there for an average to describe them.", "Within 1.5 eV of the Fermi level the density of states, per eV and atom and averaged over about 0.1 eV, is highest (0.91) at the lower end of that range. Within 1.5 eV of the Fermi level it is lowest (0.005) at the upper end of that range.", "The remaining notes are on the crystal's structure and ground state.", "The electrons with a U may settle in several states, and this is the lowest that a search found in this cell.", "The crystal comes out as a metal with its U, which suits insulators: a U favours moments, and an order of charges or orbitals that would open a gap can be missed."]}, "run_times": {"this_property": ["Our DFT code, r²SCAN+U single point with density of states (36 atoms, 128 k-points, 686-point k-mesh for the density of states, spin-polarised): 9.4 min on 16 vCPUs (Intel Xeon)."]}}